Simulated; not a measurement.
{"formula": "Ba3(AsO4)2", "space_group": "R-3m", "property": "point defect", "of": {"defect": "N on O's site", "site": ["O", "18h", 0.1595, 0.8405, 0.5659]}, "method": {"name": "HSE06 supercell at one k-point, with the atoms held where r²SCAN left them after a search in PBEsol, and corrected for its size", "program": "VASP 6.6.1, with our DFT code for the band gap and the permittivities, and pydefect 0.10.1 for the correction", "known_error": "Only two deep acceptors' levels were checked, which were 0.06 and 0.13 eV deeper than measured."}, "notes": ["Charges from +1 to −1 were calculated, in a supercell of 52 atoms whose images lie 9.7 Å apart. There, at one mean-value k-point, away from Γ, VASP relaxed twelve defect structures with PBEsol, and then, with r²SCAN, the best at each charge that the defect held. A relaxation stops, often at its first step in the second functional, once it is predicted to gain under 4 meV more in the first or 8 meV in the second, and that gain is counted. One that runs out of steps may have up to 50 meV left. The size correction (after Kumagai and Oba) uses a static permittivity of 10 to 23 by axis. Of two sites it is on the one that is lowest at a charge of −1, by 0.03 eV in PBEsol. Its other charges were started only there, and on another site its levels may differ.", "Each charge's spin was chosen at a k-point that splits degenerate levels, and in PBEsol unless another came close there, so a higher one may be the true one. Only the nearest neighbours are listed, so longer bonds may be left out.", "The remaining notes are on the crystal's structure and ground state.", "The gap in r²SCAN is typically 20 to 30% too narrow, by our tests."], "caution": "Some of these results are doubtful; see the notes after them.", "values": {"host_band_gap_eV": 6.28, "stable_charges": [1, 0, -1], "transition_levels": [{"charges": "+1/0", "above_valence_band_eV": 1.35, "below_conduction_band_eV": 4.93}, {"charges": "0/-1", "above_valence_band_eV": 2.78, "below_conduction_band_eV": 3.5}]}, "structure": {"cell": {"a": 5.783, "c": 21.291}, "sites": [["Ba", "3a", 0, 0, 0], ["Ba", "6c", 0, 0, 0.2061], ["As", "6c", 0, 0, 0.4071], ["O", "6c", 0, 0, 0.3279], ["O", "18h", 0.1595, 0.8405, 0.5659]], "relaxed_in": "r²SCAN", "starting_structure": "a measured one from the Crystallography Open Database"}, "ground_state": {"method": "r²SCAN", "program": "our DFT code", "energy_above_hull_meV_per_atom": 0, "magnetic_order": "none"}, "notes_on_the_results": {"notes": ["VASP then ran HSE06 on three of the defect's structures and on the perfect cell, with the atoms held. Those are the states that were stable in r²SCAN or might become so, and the hybrid hasn't tested any other charge. The valence-band top is the perfect cell's highest level, moved by r²SCAN's step from its k-point to the true top, and the gap of 6.3 eV is HSE06's by our DFT code.", "As the Fermi level rises through the gap, the defect's charge goes from +1 to 0, then −1. (+1/0) lies 1.35 eV above the valence-band top and 4.93 eV below the conduction-band bottom. (0/−1) lies 2.78 eV above the valence-band top and 3.50 eV below the conduction-band bottom.", "Counting from the valence-band top, the study from r²SCAN's energies, in the same gap, has (+1/0) at 1.39 eV; (0/−1) at 2.82 eV.", "At a charge of −1, it has 1 As at 1.70 Å, where O had 1 As at 1.70 Å. At a charge of 0, with one unpaired electron and 81% of the atoms' spin on one N, it has 1 As at 1.77 Å, where O had 1 As at 1.70 Å. At a charge of +1, with two unpaired electrons and 81% of the atoms' spin on one N, it has 1 As at 1.85 Å, where O had 1 As at 1.70 Å.", "HSE06 often makes so wide a gap too narrow, by a few tenths of an eV or, in the widest, by over 2 eV, so levels may lie further from one edge or both than is given, and one just inside the true gap may be missed."]}, "run_times": {"this_property": ["Our DFT code, r²SCAN single point (13 atoms, 4×4×4 k-mesh): 7 s on 4 vCPUs (AMD EPYC).", "Our DFT code, HSE06 single point with band energies (13 atoms, 25 k-points, bands at 1 k-point): 20 s on 16 vCPUs (AMD EPYC).", "Our DFT code, r²SCAN single point with band energies (13 atoms, 108 k-points, bands at 4 k-points): 11 s on 4 vCPUs (AMD EPYC).", "Our DFT code, r²SCAN DFPT Γ-point phonons, permittivity and Born charges with their ground state (13 atoms, 4×4×4 k-mesh, further k-points of its own for the field's response): 24 s on 16 vCPUs (AMD EPYC).", "pydefect, finite-size charge corrections, 13 runs: 2 to 5 s each on 4 vCPUs, summing to 35 s.", "Its runs, timed or not, include those on the perfect crystal, and the semilocal search for the defect's structures."]}}